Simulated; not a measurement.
{"formula": "CsAlMo2O8", "space_group": "P-3m1", "property": "elastic stiffness", "method": {"name": "r²SCAN, from the stresses under strains of about 1% with the atoms relaxed, at 0 K", "program": "dft", "known_error": "In our tests of r²SCAN on semiconductors and insulators without moments, the bulk modulus was typically 6% from the measured one (167 crystals), and the shear modulus 4%, mostly too high (57)."}, "notes": ["The constants are the independent ones, in Voigt's notation, with x along a and y in the plane of a and b.", "The first three moduli are a polycrystal's, as Hill's means of Reuss's and Voigt's bounds, and they give the sound speeds and the Debye temperature. The hydrostatic bulk modulus is a single crystal's, in the limit of zero pressure. The minimum conductivity is Cahill's estimate of what vibrations alone would carry in the same solid fully disordered, at high temperature, and isn't the crystal's.", "An elastically stable crystal can still have unstable vibrations.", "The remaining notes are on the crystal's structure and ground state.", "In a wide-gap oxide of Ti, V, Nb, Ta, Mo or W, the gap in r²SCAN is typically 0 to 15% below the measured edge of absorption, by our tests."], "caution": "Some of these results are doubtful; see the notes after them.", "structure": {"cell": {"a": 5.579, "c": 8.07}, "sites": [["Cs", "1a", 0, 0, 0], ["Al", "1b", 0, 0, 0.5], ["Mo", "2d", "1/3", "2/3", 0.2957], ["O", "2d", "1/3", "2/3", 0.0821], ["O", "6i", 0.1584, 0.8416, 0.3629]], "relaxed_in": "r²SCAN", "starting_structure": "a measured one from the Crystallography Open Database"}, "values": {"bulk_modulus_GPa": 36.8, "shear_modulus_GPa": 26.3, "young_modulus_GPa": 63.6, "poisson_ratio": 0.21, "elastically_stable": true, "elastic_constants_GPa": {"C11": 127, "C12": 51.9, "C13": 15.6, "C33": 25.3, "C44": 22.2, "C14": -1.3}, "density_g_per_cm3": 3.66, "hydrostatic_bulk_modulus_GPa": 24.2, "bulk_modulus_bounds_GPa": [24.2, 49.5], "shear_modulus_bounds_GPa": [23.1, 29.4], "universal_anisotropy_index": 2.4, "bulk_over_shear_modulus": 1.4, "young_moduli_along_x_y_z_GPa": [102, 102, 22.6], "linear_compressibilities_along_x_y_z_per_TPa": [2.4, 2.4, 36.6], "longitudinal_sound_speed_km_per_s": 4.43, "transverse_sound_speed_km_per_s": 2.68, "mean_sound_speed_km_per_s": 2.96, "debye_temperature_K": 335, "minimum_lattice_thermal_conductivity_W_per_m_K": 0.79}, "ground_state": {"method": "r²SCAN", "program": "dft", "energy_above_hull_meV_per_atom": 0, "magnetic_order": "none"}, "notes_on_the_results": {"notes": ["The crystal is so anisotropic that its polycrystal's bulk modulus, and what follows from that, is only a rough guide."]}, "run_times": {"this_property": ["r²SCAN relaxation in a fixed cell for the elastic constants, 4 runs (12 atoms, 108 k-points): from 13 s to 22 s (both of those: 7 steps) on 16 vCPUs (AMD EPYC), summing to 67 s.", "r²SCAN relaxation in a fixed cell for the elastic constants (12 atoms, 108 k-points, 1 step): 6 s on 4 vCPUs (AMD EPYC).", "Together these used 18 vCPU-minutes."]}}